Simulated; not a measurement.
{"formula": "BaPbP2O7", "space_group": "Pnma", "property": "spin–orbit splittings at the band edges", "method": {"name": "r²SCAN with spin–orbit coupling", "program": "dft", "known_error": "In our tests on 11 semiconductors with no atom heavier than tellurium, r²SCAN's split-off energies were typically 5% under the measured ones (in Carrier and Wei, arXiv:cond-mat/0403409), while its gaps are usually too narrow, and its spin splittings have had only one test against measurement (Sakano et al., arXiv:1205.3005)."}, "notes": ["The bands, and so the gap, were made self-consistent with spin–orbit coupling, with no atom moved.", "The crystal has an inversion, which with time reversal keeps every level twofold, so no band's spins are split.", "Coordinates of k are in the reciprocal axes of the conventional cell.", "The remaining notes are on the crystal's structure and ground state.", "The gap in r²SCAN is typically 20 to 30% too narrow, by our tests.", "With spin–orbit coupling a gap in r²SCAN is usually too narrow, so it needn't be nearer the real one than the gap without."], "caution": "The crystal's structure or ground state is in some doubt; see the notes after the results.", "structure": {"cell": {"a": 9.132, "b": 5.63, "c": 13.458}, "sites": [["Ba", "4c", 0.1582, 0.25, 0.2397], ["Pb", "4c", 0.1367, 0.25, 0.9116], ["P", "4c", 0.0429, 0.25, 0.6799], ["P", "4c", 0.2827, 0.25, 0.5342], ["O", "4c", 0.1142, 0.25, 0.5704], ["O", "4c", 0.2768, 0.25, 0.4217], ["O", "4c", 0.3785, 0.25, 0.8366], ["O", "8d", 0.0931, 0.0277, 0.735], ["O", "8d", 0.1434, 0.5261, 0.0742]], "relaxed_in": "r²SCAN", "starting_structure": "a calculated one from the Materials Project"}, "values": {"r²SCAN_gap_without_the_coupling_eV": 5.08, "r²SCAN_gap_with_the_coupling_eV": 4.56, "valence_top_at": "Γ", "conduction_bottom_at": "zone-boundary point k = (0.5, 0, 0.5)", "valence_spin_splitting_meV": 0, "valence_spin_splitting_coefficient_α_eV_Å": 0, "conduction_spin_splitting_meV": 0, "conduction_spin_splitting_coefficient_α_eV_Å": 0}, "ground_state": {"method": "r²SCAN", "program": "dft", "energy_above_hull_meV_per_atom": 0, "magnetic_order": "none"}, "notes_on_the_results": {"notes": ["Without the coupling, neither edge is a threefold level that lies clear of the other bands, so no split-off energy is given.", "The remaining notes are on the crystal's structure and ground state.", "The ground state's band edges weren't searched for again with spin–orbit coupling, so its gap with that may be too wide."]}, "run_times": {"this_property": ["r²SCAN+SOC single point with band energies (44 atoms, 16 k-points, with a search for the band edges over many further k-points): 36 s on 16 vCPUs (AMD EPYC)."]}}